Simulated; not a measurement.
{"film": "Mo3Si", "face": "Mo₃Si(110)", "precursor": "MoF5", "co_reactants": ["SiCl4", "H2"], "about": "A calculated cycle of thermal atomic layer deposition (ALD), in growth on one face of the film itself, so it says nothing of nucleation on another material. Its values are calculated, and use a measurement only where they say so. The precursor and the process may never have been tried, and volatility wasn't calculated. * marks an adsorbed species, (g) a gas and (s) a solid. Formulas show which atoms are joined, and no multiple bonds.", "caveat": "In rev-vdW-DF2's tests of this slab with Cl, CO and an adatom, a finer k-mesh than the energies' moved an energy of adsorption by up to 0.008 eV (0.5%), a wider cell (where the site was the same) by 0.005 eV (0.3%), and more held layers by 0.05 eV (3.1%), where the percentages are of those energies' mean size.", "series": ["Thermal ALD on Mo₃Si(110) with SiCl4 and then H2, in which the metal's precursor changes", "Thermal ALD on Mo₃Si(110) from MoF5, in which the co-reactant changes", "Thermal ALD from MoF5 and SiCl4 and then H2, in which the film or its face changes"], "conditions": "MoF5 at 10 Pa for 2 s, then SiCl4 at 100 Pa for 10 s, then H2 at 100 Pa for 10 s, each followed by 5 s in vacuum. Single MoF5 units are in equilibrium with larger molecules, which are taken to land as such units with no barrier.", "method": {"slab": "The slab was cut from the crystal at rev-vdW-DF2's lattice (a = 4.891 Å), and is 6.7 Å thick, with its lowest 44% of atoms held and Si outermost. In rev-vdW-DF2 it had the lowest surface energy of 15 endings of 5 low-index faces that aren't polar, each in its smallest cell, at chemical potentials midway between those of the film's equilibria with its two neighbouring solids.", "dft": "Plane-wave PAW DFT in our DFT code. Each adsorbed fragment and each step was calculated alone on a slab about 11 to 14 Å wide. Learned potentials proposed poses and paths, and rev-vdW-DF2 gave the structures and the adsorbates' harmonic vibrations. r²SCAN+rVV10, optB88-vdW and RPBE are single points on those. optB88-vdW is close kin to rev-vdW-DF2, so their agreement shows little. RPBE has no dispersion, and can leave a molecule unbound on those structures, which acts as a false barrier to its landing, so its kinetics means little for bulky precursors.", "network": "The steps were listed by rule: the loss of each ligand, the scissions of small fragments, chosen transfers of H and of ligands, and the ways to volatile products. A step outside that list may be faster. A metal complex or silane that any of our cycles doses is taken only in the pose in which it lands, even where a step makes it on the face. Some have a form that is lower by 0.2 to about 2 eV, so such a step can be far too slow.", "rates": "Harmonic transition-state theory, on the adsorbates' own modes less a saddle's lowest, with those under 50 cm⁻¹ raised to that, and ideal gases with their full entropy. There's no tunnelling, and equivalent paths count once. Diffusion and a molecule's landing in its adsorbed state are assumed to have no barrier. An atom joins or leaves a solid, with no barrier, as a bare adatom. On a flat face a lone one usually lies well above the solid, so the last ligand may leave more easily at a real step or island. A metal atom can also do so with one of the face's O, as at a kink, and in a further run with one halogen. Either can give etching, which may or may not be real. Where DFT's layers of a compound film's own elements, or of Al or Zn, gather into islands, atoms also pass straight between those and the solids, which can speed etching as well as growth, though a step's values are a lone adatom's. Other atoms first have to leave theirs.", "simulation": "Our own mean-field rate equations, with 15 sites a nm² and nothing fitted to measurements, ran from the clean face for up to 100 cycles. Residues can go on building up for thousands, so even a growth that isn't marked as still changing may later fall, or stop. By-products never return, one with a metal, Si or B but no C or H leaves no faster than its vapour pressure in that functional allows (where it isn't also a reactant, and the calculated solids and 100 Pa of O2 can make it up; RPBE's is often many powers of ten above the others', and can give false etching), and the face keeps its structure. In a cycle, residues stay on top and block the face, and a solid that their chemical potentials favour is only noted. The precursor was also run by itself, on the steps that all its cycles on this face share, and once more with its metal's carbides, nitrides, oxides and phosphides free to grow and one atomic layer of the film within reach. Any carbon of its own can also become graphite, with no barrier, in a third such run, and in no other. In those three its own O, and its N except on a nitride, are crowded as its other fragments are. No other solid has a surface of its own, so the model can miss the growth of an oxide that ends a real window. The cycles ended sooner only where they repeated exactly, or were very slow to integrate. Any others are marked as still changing if their deposit varied by over 5% plus 0.005 atoms a nm² in the last 30, unless they swing. A swing's mean can depend on the time steps. The metal and each calculated compound of the film's two elements can grow, with no barrier to nucleation or to mixing, though a bare metal atom reaches a compound only through its pure solid, and one atomic layer of the earlier film can react in each cycle, or in the whole of a reactant's run by itself. Many windows rest on that depth. Si or B that nothing takes up stays adsorbed, so its dose limits itself by assumption. Bare foreign adatoms that are under 1e-20 a site name no solid, unless the face also holds islands of them, or bare carbon chains.", "crowding": "A fragment's binding weakens as in DFT's layers of it, or of one with the same two or more atoms other than H, and steeply beyond the densest, which a small cell can make too sharp for a large ligand. Any other, and NH3, is raised by the layer's spreading pressure times its van der Waals footprint, and if it's volatile by at most its binding. Any attraction in DFT's layers is left out, unless single atoms gather into islands. A gas with a calculated vapour pressure counts as volatile above 1e-4 Pa, a sharp switch that can itself start or stop the growth. Only this cycle's own layers lend their curves, so another cycle on this face may crowd the same fragment differently. A molecule that may lie on top of the layer takes almost no room, so one that evaporates slowly can pile up past a layer. A metal complex's saddle is raised as its reactants are, and any other by the mean of its two sides. There are no hydrogen bonds between unlike species, so NH3 and H2O are hindered too much. In 5678 of our rev-vdW-DF2 calculations of a fragment or a saddle in a layer of another, made after this rule was chosen, the mean rise was 0.52 eV, and 0.80 eV by this rule, whose mean error was 0.50 eV (77% of the rises' mean size). 40% of those layers were of O, CO, Cl or F, and 75% on pure metals. A full layer can jam, since a step's products need their whole size in it, which can give a false lack of growth. Growth can be very sensitive to those sizes: making one residue 7% smaller cut one cycle's a hundredfold, and giving fragments that differ only in H their own sizes, in place of one, moved some onsets by over 200 K, in several functionals alike. The model also assumes that H crowds only H, that bare metal atoms crowd only each other, that a co-reactant's own O, N, halogen, Si, B, Al or Zn species crowd only each other (but for O beside a halide or oxide precursor), and that all the rest crowd each other. In DFT's layers those groups do crowd each other. The assumption stands in for a real layer's defects and for reactions on top of it, so the groups' amounts can add up to more than a real face holds. One further run has a single group."}, "checks_against_measurements": ["This model missed our pass mark against published processes (70% of each outcome right, and temperatures within 50 K, better than guessing their median and 75% in order). So did an earlier version, whose cases guided its changes. It ran at its own doses, on flat faces, and is fitted to no case, but wasn't built blind to any. Growth counted, self-limited or not, at any temperature that the paper tried, unless one foreign solid stayed favoured. The figures are rev-vdW-DF2's. Its new cases are too few for a pass. Of 6 processes that grew the metal, it grew it in 3, but all of those are just old cases with one more dose. In 6 that grew an oxide or a nitride, it grew no metal, but nothing else either. For 7 precursors, its temperatures of decomposition were a mean 219 K from the published ones (42% of the absolute temperature; +162 K with its sign), or 120 K (23%; +40 K) if their carbon can become graphite, against 85 K for guessing their median. Many of the published ones are only upper bounds, and one is disputed. On the old cases, which are no test of the changes, it grew the metal in 19 of the 24 that did (RPBE in 4, and rev-vdW-DF2 in 2 if every adsorbate crowds every other), and wrongly in 3 of the 11 that didn't. It was off by 78 K (16%; +58 K) in 18 lowest reported temperatures of growth, against 47 K for guessing, and by 267 K (50%; +255 K) in 8 of decomposition, or 126 K (24%; +37 K) with graphite, against 86 K. Temperatures outside 50 to 650 °C count as those ends, and without graphite 9 of the 15 precursors didn't decompose below 650 °C. Most of the processes that grew the metal burn the ligands of Ru, Rh or Ir, and none confirms the model's growth from a chloride, or of a silicide or an aluminide.", "Against the tabulated enthalpies of 26 whole reactions of 12 precursors (halides, carbonyls and RuO₄), for each molecule of precursor, the mean absolute error was 1.57 eV (47% of the mean size) in rev-vdW-DF2, 1.59 (47%) in r²SCAN+rVV10, 1.94 (57%) in optB88-vdW and 1.76 (52%) in RPBE. Every one was too far uphill in every method, so the methods' spread doesn't show this error. VASP repeated three of them in all but RPBE, and was a further 0.05 to 0.36 eV uphill (2% to 13% of the error). In rev-vdW-DF2, 93 differences between them of over 0.3 eV (5.1 on average) were 15% off, and 95% had the right sign. So rev-vdW-DF2 missed our pass mark (0.5 eV and 15%). For 3 that burn two precursors' ligands, the mean absolute error was 5.53 eV (8.9% of the mean size) in rev-vdW-DF2, 4.46 (7.1%) in r²SCAN+rVV10, 5.67 (9.1%) in optB88-vdW and 4.88 (7.8%) in RPBE. So rev-vdW-DF2 missed our pass mark (the same).", "Against 15 barriers of small molecules on Ru, Rh, Ir and NiAl, derived from measurements (three are those of functionals that match molecular beams, one of them RPBE), the mean absolute error was 0.41 eV (46% of the mean size) in rev-vdW-DF2, 0.50 (55%) in r²SCAN+rVV10, 0.35 (39%) in optB88-vdW and 0.16 (18%) in RPBE. On average rev-vdW-DF2 put the 7 from the gas 0.56 eV (77%) too low, the 5 splittings on the surface 0.29 eV (31%) too low and the 3 recombinations 0.28 eV (22%) too high. In rev-vdW-DF2, 29 differences between them of over 0.2 eV (0.87 on average) were 58% off, and 86% had the right sign. So rev-vdW-DF2 missed our pass mark (0.2 eV and 25%, with differences under 50% off and 85% right in sign). RPBE met it. Trends between faces are barely tested. No measured case had a halogen, a precursor or a large ligand, or was on Mo or a silicide.", "Against 9 binding energies of H, O and small molecules on Ru, Rh and Ir, derived from measurements, the mean absolute error was 0.33 eV (29% of the mean size) in rev-vdW-DF2, 0.49 (43%) in r²SCAN+rVV10, 0.33 (29%) in optB88-vdW and 0.29 (25%) in RPBE. In rev-vdW-DF2, all of them were too strong. RPBE's error is mostly that of NH₃ and two alkanes, which it binds too weakly or not at all. In rev-vdW-DF2, 7 differences between them of over 0.2 eV (0.61 on average) were 25% off, and 100% had the right sign. So rev-vdW-DF2 missed our pass mark (0.2 eV and 25%, with differences under 50% off and 85% right in sign). Trends between faces are barely tested. No measured case had a halogen, a precursor or a large ligand, or was on Mo or a compound."], "this_network": {"fragments": 50, "steps": {"with a saddle": 64, "with no saddle on their lowest proposed path": 3, "with an estimated top": 2, "dropped, since a fragment of theirs falls apart by itself": 2}, "layers": 9}, "how_steps_are_given": "Each functional's list is the reaction energy and the barrier (electronic, in eV), and log10 of the rate constant per second at 200, 300 and 400 °C. All are for the bare face, and count from reactants that lie apart, so crowding changes them. A rate is the constant times each reactant's coverage, and a landing's is for one site at its dose's pressure. The bonds and the prefactor are rev-vdW-DF2's, and the prefactor goes with the electronic barrier at 300 °C. The lists of fastest steps rank only scissions, chosen transfers and desorption, and not additions or most other reverse steps, which may be faster.", "cycle": {"simulation": "rev-vdW-DF2's at 375 °C", "outcome": "self-limited growth, off the film's composition", "its last cycle's balance for each Mo atom, to two figures, without traces but with side reactions, which an endless supply of gas can make huge": "6.8 MoF5(g) + 1.5 SiCl4(g) + 5.3 H2(g) → Mo(s) + 0.11 MoF6(g) + 5.7 MoF4(g) + 1.5 SiF4(g) + 5.8 HCl(g) + 4.8 HF(g)", "route": "One closed route along that cycle's net flows, for one unit of Mo. Others run beside it, so its net reaction needn't be the balance. On balance this route takes up no SiCl4.", "net": {"reaction": "MoF5(g) + 5/2 H2(g) → Mo(s) + 5 HF(g)", "electronic energy, and free energy at 200, 300 and 400 °C with each gas at 1 bar, in eV": {"rev-vdW-DF2": [0.62, -0.01, -0.21, -0.41], "r²SCAN+rVV10": [0.85, 0.22, 0.02, -0.18], "optB88-vdW": [1.03, 0.4, 0.2, 0.0], "RPBE": [0.67, 0.04, -0.16, -0.36]}, "agreement": "The functionals disagree on the sign at 300 °C, where they differ by up to 0.41 eV, or 278% of its mean size.", "by_other_methods": {"about": "Enthalpy at 298 K, partly from measurement. The gases and the solid's free atoms are in each method, in Gaussians, with rev-vdW-DF2's vibrations. The atoms condense by their elements' measured enthalpies of sublimation (CRC Handbook, 2000), and a compound forms from its elements in rev-vdW-DF2. It has no spin–orbit coupling, whose lowering of a heavy atom would put deposition further downhill. No rate or simulation uses it. Against the tabulated enthalpies of 12 reductions of gaseous halides and oxides by H₂, the mean absolute error was 0.46 eV (20% of the mean size) in ωB97M-V, 0.55 (23%) in ωB97M(2) and 0.35 (15%) in CCSD(T). So ωB97M-V missed our pass mark (0.5 eV and 15%). On the 26 reactions by which the slabs' methods were checked, the mean absolute error was 0.72 eV (21% of the mean size) in ωB97M-V, 0.85 (25%) in ωB97M(2) and 0.32 (9.4%) in CCSD(T). On the 3 that burn ligands, the mean absolute error was 1.68 eV (2.7% of the mean size) in ωB97M-V, 1.68 (2.7%) in ωB97M(2) and 0.32 (2.1%) in CCSD(T) (on the 1 that gave a value). No scored case had Rh or Ir.", "enthalpy_at_25_°C_eV": {"CCSD(T)": -1.1, "ωB97M-V": -0.63, "ωB97M(2)": -0.44}}}, "doses": [{"dose": "MoF5", "sum": "MoF5(g) → Mo(s) + 5 F*", "steps": [{"step": "MoF5(g) → MoF5*", "rev-vdW-DF2": [-2.89, 0.0, 3.8, 3.7, 3.7], "r²SCAN+rVV10": [-3.13, 0.0, 3.6, 3.7, 3.7], "optB88-vdW": [-2.91, 0.0, 3.8, 3.7, 3.7], "RPBE": [-1.48, 0.0, 3.8, 3.7, 3.7]}, {"step": "MoF5* → MoF4* + F*", "note": "In DFT further bonds parted beyond its top.", "rev-vdW-DF2": [-0.73, 0.21, 11.0, 11.4, 11.7], "r²SCAN+rVV10": [-0.6, 0.23, 10.7, 11.2, 11.5], "optB88-vdW": [-0.73, 0.21, 10.9, 11.3, 11.6], "RPBE": [-0.98, 0.12, 12.0, 12.2, 12.3], "bonds_at_the_saddle": "Mo–F 2.96 Å", "log10_prefactor": 13.2}, {"step": "MoF4* → MoF3* + F*", "rev-vdW-DF2": [-0.45, 0.13, 11.2, 11.4, 11.6], "r²SCAN+rVV10": [-0.43, 0.14, 11.1, 11.3, 11.5], "optB88-vdW": [-0.45, 0.13, 11.2, 11.4, 11.6], "RPBE": [-0.55, 0.16, 10.8, 11.1, 11.3], "bonds_at_the_saddle": "Mo–F 3.04 Å", "log10_prefactor": 12.6}, {"step": "MoF3* → MoF2* + F*", "note": "In DFT further bonds parted beyond its top.", "rev-vdW-DF2": [-0.08, 0.08, 12.7, 12.9, 13.0], "r²SCAN+rVV10": [0.05, 0.09, 12.6, 12.8, 12.9], "optB88-vdW": [-0.08, 0.1, 12.5, 12.7, 12.8], "RPBE": [-0.26, 0.0, 13.0, 13.1, 13.1], "bonds_at_the_saddle": "Mo–F 2.54 Å", "log10_prefactor": 13.6}, {"step": "MoF2* → MoF* + F*", "rev-vdW-DF2": [-0.5, 0.07, 11.7, 11.8, 11.9], "r²SCAN+rVV10": [-0.52, 0.09, 11.5, 11.6, 11.7], "optB88-vdW": [-0.49, 0.08, 11.6, 11.8, 11.9], "RPBE": [-0.54, 0.09, 11.5, 11.6, 11.8], "bonds_at_the_saddle": "Mo–F 1.99 Å", "log10_prefactor": 12.4}, {"step": "MoF* → Mo* + F*", "rev-vdW-DF2": [0.46, 1.07, 0.5, 2.5, 3.9], "r²SCAN+rVV10": [0.5, 1.11, 0.0, 2.1, 3.6], "optB88-vdW": [0.44, 1.01, 1.1, 3.0, 4.3], "RPBE": [0.49, 1.1, 0.2, 2.3, 3.7], "bonds_at_the_saddle": "Mo–F 4.24 Å", "log10_prefactor": 11.9}, {"step": "Mo* → Mo(s)", "reaction_energy_eV": {"rev-vdW-DF2": -1.19, "r²SCAN+rVV10": -1.27, "optB88-vdW": -1.19, "RPBE": -1.09}}]}, {"dose": "H2", "sum": "5/2 H2(g) + 5 F* → 5 HF(g)", "steps": [{"step": "H2(g) → H2*", "times": "5/2", "rev-vdW-DF2": [-0.38, 0.0, 5.8, 5.7, 5.7], "r²SCAN+rVV10": [-0.45, 0.0, 5.8, 5.7, 5.7], "optB88-vdW": [-0.32, 0.0, 5.8, 5.7, 5.7], "RPBE": [-0.16, 0.0, 4.8, 4.7, 4.7]}, {"step": "H2* → 2 H*", "times": "5/2", "rev-vdW-DF2": [0.2, 0.24, 10.7, 11.1, 11.3], "r²SCAN+rVV10": [0.16, 0.26, 11.1, 11.4, 11.6], "optB88-vdW": [0.27, 0.27, 9.9, 10.4, 10.7], "RPBE": [0.3, 0.3, 9.7, 10.2, 10.6], "bonds_at_the_saddle": "H–H 1.39 Å", "log10_prefactor": 13.2}, {"step": "F* + H* → HF*", "times": "5", "rev-vdW-DF2": [1.04, 1.41, -1.0, 1.5, 3.3], "r²SCAN+rVV10": [1.08, 1.48, -1.9, 0.8, 2.7], "optB88-vdW": [1.06, 1.41, -1.1, 1.5, 3.2], "RPBE": [0.93, 1.42, -1.2, 1.3, 3.1], "bonds_at_the_saddle": "F–H 1.30 Å", "log10_prefactor": 13.8}, {"step": "HF* → HF(g)", "times": "5", "rev-vdW-DF2": [0.25, 0.25, 11.7, 12.1, 12.3], "r²SCAN+rVV10": [0.31, 0.31, 11.1, 11.5, 11.8], "optB88-vdW": [0.26, 0.26, 11.6, 12.0, 12.2], "RPBE": [0.01, 0.01, 13.0, 13.1, 13.1], "log10_prefactor": 14.2}]}]}, "competing_reactions": {"fastest_steps_of_each_reactant_and_ligand": {"MoF5*": [{"step": "MoF5* → MoF4* + F*", "values": "as above"}, {"step": "MoF5* + Si* → MoF4* + SiF*", "note": "Its top isn't a converged saddle, but is held where a learned potential's was.", "rev-vdW-DF2": [-0.64, 0.84, 3.8, 5.4, 6.5], "r²SCAN+rVV10": [-0.57, 1.01, 2.0, 3.9, 5.2], "optB88-vdW": [-0.69, 0.69, 5.4, 6.7, 7.6], "RPBE": [-0.96, 0.84, 3.8, 5.4, 6.5], "log10_prefactor": 12.8}, {"step": "MoF5* + SiCl3* → MoF4* + SiCl3F*", "note": "In DFT further bonds parted beyond its top.", "rev-vdW-DF2": [0.15, 0.9, 3.7, 5.4, 6.5], "r²SCAN+rVV10": [0.09, 1.01, 2.5, 4.4, 5.7], "optB88-vdW": [0.1, 0.82, 4.5, 6.0, 7.1], "RPBE": [-0.34, 0.9, 3.7, 5.3, 6.5], "bonds_at_the_saddle": "Mo–F 1.90 Å, F–Si 2.96 Å", "log10_prefactor": 13.3}, {"step": "MoF5* → MoF5(g)", "rev-vdW-DF2": [2.89, 2.89, -10.7, -5.5, -1.9], "r²SCAN+rVV10": [3.13, 3.13, -13.2, -7.6, -3.7], "optB88-vdW": [2.91, 2.91, -11.0, -5.7, -2.1], "RPBE": [1.48, 1.48, 4.3, 6.9, 8.6], "log10_prefactor": 19.9}], "SiCl4*": [{"step": "SiCl4* → SiCl4(g)", "rev-vdW-DF2": [0.43, 0.43, 11.7, 12.3, 12.7], "r²SCAN+rVV10": [0.47, 0.47, 11.3, 11.9, 12.4], "optB88-vdW": [0.54, 0.54, 10.6, 11.3, 11.9], "RPBE": [-0.3, 0.0, 13.0, 13.1, 13.1], "log10_prefactor": 16.1}, {"step": "SiCl4* → SiCl3* + Cl*", "note": "Its top is the highest of several saddles.", "rev-vdW-DF2": [-1.21, 0.26, 9.4, 9.9, 10.2], "r²SCAN+rVV10": [-1.04, 0.35, 8.4, 9.1, 9.5], "optB88-vdW": [-1.14, 0.33, 8.7, 9.3, 9.7], "RPBE": [-0.78, 0.62, 5.5, 6.7, 7.5], "bonds_at_the_saddle": "Si–Cl 2.14 Å", "log10_prefactor": 12.2}], "H2*": [{"step": "H2* → H2(g)", "rev-vdW-DF2": [0.38, 0.38, 11.6, 12.2, 12.5], "r²SCAN+rVV10": [0.45, 0.45, 10.9, 11.5, 12.0], "optB88-vdW": [0.32, 0.32, 12.2, 12.6, 12.9], "RPBE": [0.16, 0.16, 13.0, 13.1, 13.1], "log10_prefactor": 15.5}, {"step": "H2* → 2 H*", "values": "as above"}, {"step": "H2* + F* → HF* + H*", "rev-vdW-DF2": [1.24, 1.24, 0.5, 2.7, 4.1], "r²SCAN+rVV10": [1.24, 1.26, -0.3, 1.9, 3.5], "optB88-vdW": [1.33, 1.33, -0.5, 2.2, 4.0], "RPBE": [1.23, 1.28, -0.4, 1.8, 3.4], "bonds_at_the_saddle": "H–H 1.05 Å, H–F 1.21 Å", "log10_prefactor": 13.6}]}, "the_precursor_alone": {"about": "One dose and purge of the precursor on the clean face at 400 °C, in rev-vdW-DF2's simulation.", "gases_given_off_less_taken_up_per_nm2": {"MoF5(g)": -12, "MoF4(g)": 6.9, "SiF4(g)": 3.8, "MoF6(g)": 0.14}, "left_on_each_nm2": {"F*": 18}, "one_of_its_routes": "MoF5(g) → MoF4(g) + F*", "steps": [{"step": "MoF5(g) → MoF5*", "values": "as above"}, {"step": "MoF5* → MoF4* + F*", "values": "as above"}, {"step": "MoF4* → MoF4(g)", "rev-vdW-DF2": [3.41, 3.41, -16.4, -10.3, -6.0], "r²SCAN+rVV10": [3.32, 3.32, -15.5, -9.5, -5.3], "optB88-vdW": [3.36, 3.36, -15.9, -9.9, -5.6], "RPBE": [2.08, 2.08, -2.3, 1.4, 4.0], "log10_prefactor": 19.7}]}, "by_thermodynamics": {"about": "Each reactant's most favourable overall reaction by itself or with the film, whatever its rate, among the calculated solids and this network's gases, by rev-vdW-DF2's free energy at 300 °C.", "MoF5": {"reaction": "5/4 Mo3Si(s) + MoF5(g) → 19/4 Mo(s) + 5/4 SiF4(g)", "electronic energy, and free energy at 200, 300 and 400 °C with each gas at 1 bar, in eV": {"rev-vdW-DF2": [-4.02, -3.92, -3.9, -3.89], "r²SCAN+rVV10": [-4.13, -4.03, -4.02, -4.0], "optB88-vdW": [-4.18, -4.08, -4.06, -4.05], "RPBE": [-3.56, -3.46, -3.45, -3.43]}, "agreement": "The functionals agree on the sign at 300 °C, where they differ by up to 0.61 eV, or 16% of its mean size."}, "SiCl4": "none", "H2": "none"}, "decomposition_in_the_gas": {"method": "Single points in Gaussian bases in our DFT code, on PBE0-D3(BJ) structures, for the single steps that a search with the learned potential OrbMol-v2 found likeliest. Saddles have transition-state theory's rates, and bonds that break without one a ceiling, from rejoining at every collision. The rates are for 10 Pa of the vapour in 100 Pa of N2, and are forward ones alone, so less is lost where the products rejoin. Surfaces, chains and routes of several steps aren't counted, and can be far faster. Against 5 measured rates of silanes' and aluminium alkyls' eliminations at high pressure, the rates were off by a mean factor of 18.1 in ωB97M-V, 19.8 in PBE0-D3(BJ) and 86.0 in r²SCAN-D4. As free-energy barriers, in ωB97M-V, 8 differences between them of over 0.2 eV (0.68 on average) were 29% off, and 100% had the right sign. So ωB97M-V missed our pass mark (tenfold, with differences under 50% off and 85% right in sign). No transition metal's rate was checked, nor the slowing at low pressure. These rates aren't in the simulation.", "MoF5": {"fastest_at_400_°C": "MoF5 → MoF4 + F", "log10 of a ceiling on the calculated channels' forward rate per second at 200, 300 and 400 °C": {"ωB97M-V": [-25.5, -18.1, -12.9], "PBE0-D3(BJ)": [-25.1, -17.8, -12.7], "r²SCAN-D4": [-29.7, -21.5, -15.8], "ωB97M(2)": [-26.7, -18.9, -13.6], "CCSD(T)": [-25.3, -17.9, -12.8]}, "notes_on_the_results": {"doubts": ["The splitting of Mo2F10 or Mo3F15 isn't counted as decomposition. In ωB97M-V, 0.483% of the formula units in 10 Pa are single MoF5 at 100 °C, and 100% at 400 °C. The total lacks their reactions with each other, and the oligomers' own channels."]}}, "SiCl4": {"fastest_at_400_°C": "SiCl4 → SiCl3 + Cl", "log10 of a ceiling on the calculated channels' forward rate per second at 200, 300 and 400 °C": {"ωB97M-V": [-33.7, -25.2, -19.3], "PBE0-D3(BJ)": [-31.8, -23.6, -18.0], "r²SCAN-D4": [-31.6, -23.5, -17.9], "ωB97M(2)": [-33.3, -24.9, -19.1], "CCSD(T)": [-32.7, -24.4, -18.6]}}, "H2": {"fastest_at_400_°C": "H2 → 2 H", "log10 of a ceiling on the calculated channels' forward rate per second at 200, 300 and 400 °C": {"ωB97M-V": [-39.8, -31.6, -25.8], "PBE0-D3(BJ)": [-38.0, -30.1, -24.5], "r²SCAN-D4": [-39.4, -31.3, -25.6], "ωB97M(2)": [-39.8, -31.6, -25.8], "CCSD(T)": [-40.2, -31.9, -26.1]}}}}, "simulated_growth": {"about": "Simulated every 25 °C. Growth is the metal's atoms a nm² in the last cycle, and counts from 0.15. It's unlimited, as in chemical vapour deposition, if it's over 30 or if a dose of the precursor by itself still deposits over a quarter as much after 200 to 1,900 s of it, on the shared steps, which lack any traps or routes that this cycle's add. That deposit may then still be changing, by tenfold or more. What one reactant deposits otherwise is named at about that share, and etching is a net loss of the metal. Such rates assume an endless supply of gas. Self-limited growth needn't be saturated, since the cycle may clear the residues that stop a reactant by itself. A window is where growth is self-limited, the metal's share of the deposit is within 9 at.% of the film's, the precursor doesn't go on depositing with its residues, and no foreign solid is named. One is named only if it's favoured at the end of every dose (in unlimited growth, of the precursor's), among the elements and the incomplete set of compounds, nearly all binary, that were calculated. The face also has to hold over one atom a nm² of each of its foreign elements, even if only in whole ligands, so a solid may be favoured within a window too. Of several, the one that gains most for each of its atoms is named, though another may be more stable. All four functionals put every checked deposition from a halide, a carbonyl or RuO4 too far uphill, by about half of its enthalpy's mean size, so a lack of growth, or etching, may be false even where they agree.", "doubt": "MoF4 leaves as fast as its vapour pressure in the model allows at 100 to 125 °C in rev-vdW-DF2; 200 to 250 °C in r²SCAN+rVV10; 150 to 175 °C in optB88-vdW. That rate is an upper bound, and the pressure can be several powers of ten off, so any etching, onset or end of growth there is unsure. Up to 400 °C the film is etched as MoF4 in only some functionals (300 to 400 °C in RPBE), so that may be their error. Near or below the simulated amounts of F*, DFT's layers rebuild the face or react, so their saturation is unsure, and a real face may go on reacting.", "rev-vdW-DF2": {"outcomes": {"50 to 300 °C": "no growth of Mo3Si", "325 to 525 °C": "self-limited growth, off the film's composition", "550 to 575 °C": "etching", "600 to 650 °C": "etching; a dose converts or removes nearly all of the main solid within reach, so the amounts may depend on that assumed depth"}, "°C": [100, 150, 200, 250, 300, 350, 400], "Mo in a cycle": [0.13, 0, 0, 0.012, 0.14, 0.81, 1.9], "Si in a cycle": [0, 0, 0, 0, 0, 0, 0], "Mo from the precursor alone": [0, 0, 0, 0, 0, 0, 0], "at_300_°C_where_the_cycles_give_no_growth": {"left_on_each_nm2": {"F*": 7.6}, "most_limiting_step": "MoF* → Mo* + F*, in the dose and purge of MoF5. Its barrier on the bare face is 1.07 eV. Made ten times faster both ways, it raises the growth a few cycles later from 0.14 to 0.77, the most of 19 tried that pile up no residue. Over the last 20 of 200 more cycles the mean growth is 0.77 with that haste, and 0.14 without. It makes a bare adatom, which real growth may not need."}}, "r²SCAN+rVV10": {"outcomes": {"50 to 100 °C": "no growth of Mo3Si", "125 to 225 °C": "self-limited growth, off the film's composition", "250 to 400 °C": "no growth of Mo3Si", "425 to 450 °C": "self-limited growth, off the film's composition", "475 °C": "no growth of Mo3Si", "500 °C": "etching", "525 to 650 °C": "etching; a dose converts or removes nearly all of the main solid within reach, so the amounts may depend on that assumed depth"}, "°C": [100, 150, 200, 250, 300, 350, 400], "Mo in a cycle": [0.11, 0.42, 1.3, 0.085, 0.055, 0.053, 0.11], "Si in a cycle": [0, 0, 0, 0, 0, 0, 0], "Mo from the precursor alone": [0, 0.0075, 0, 0, 0, 0, 0], "at_100_°C_where_the_cycles_give_no_growth": {"left_on_each_nm2": {"Cl*": 6.4, "MoF*": 4.5, "F*": 1.4, "MoF3*": 0.33}}}, "optB88-vdW": {"outcomes": {"50 to 100 °C": "no growth of Mo3Si", "125 to 175 °C": "self-limited growth, off the film's composition", "200 to 300 °C": "no growth of Mo3Si", "325 to 500 °C": "self-limited growth, off the film's composition", "525 to 550 °C": "etching", "575 to 650 °C": "etching; a dose converts or removes nearly all of the main solid within reach, so the amounts may depend on that assumed depth"}, "°C": [100, 150, 200, 250, 300, 350, 400], "Mo in a cycle": [0.084, 0.44, 0, 0.015, 0.086, 0.54, 1.4], "Si in a cycle": [-0.0065, 0, 0, 0, 0, 0, 0], "Mo from the precursor alone": [0.022, 0.075, 0, 0, 0, 0, 0], "at_100_°C_where_the_cycles_give_no_growth": {"left_on_each_nm2": {"F*": 6.0, "Cl*": 5.9, "MoF3*": 2.4, "MoCl3*": 0.38}, "most_limiting_step": "None was found within a few cycles, but making Cl* + H* → HCl* ten times faster both ways helps later. Over the last 20 of 200 more cycles the mean growth is 0.11 with that haste, and 0.069 without. No other step was followed so long."}}, "RPBE": {"outcomes": {"50 to 275 °C": "no growth of Mo3Si", "300 to 400 °C": "etching", "425 to 650 °C": "etching; a dose converts or removes nearly all of the main solid within reach, so the amounts may depend on that assumed depth"}, "°C": [100, 150, 200, 250, 300, 350, 400], "Mo in a cycle": [0, 0, 0, -0.0083, -0.43, -1.3, -3.1], "Si in a cycle": [0, 0, 0, 0, -0.14, -0.42, -1.0], "Mo from the precursor alone": [0, 0, 0, 0, 0, "etches all within reach", "etches all within reach"], "where_the_film_loses_almost_only_Si,_which_can't_last": "50 to 75 °C", "at_275_°C_where_the_cycles_give_no_growth": {"left_on_each_nm2": {"F*": 10}}}, "rev-vdW-DF2, if every adsorbate crowds every other": {"50 to 350 °C": "no growth of Mo3Si", "375 to 550 °C": "self-limited growth, off the film's composition", "575 °C": "etching", "600 to 650 °C": "etching; a dose converts or removes nearly all of the main solid within reach, so the amounts may depend on that assumed depth"}, "rev-vdW-DF2, if a metal atom can join or leave the film with one halogen, as at a kink": {"50 to 75 °C": "no growth of Mo3Si", "100 to 250 °C": "self-limited growth, off the film's composition", "275 to 300 °C": "etching", "325 to 650 °C": "etching; a dose converts or removes nearly all of the main solid within reach, so the amounts may depend on that assumed depth"}}, "one_simulated_cycle": {"about": "Cycle 3 of rev-vdW-DF2's simulation at 375 °C, on each nm². Only the largest amounts are given.", "doses": [{"dose": "MoF5", "gases_given_off_less_taken_up": {"MoF5(g)": -9.1, "MoF4(g)": 7.6, "MoF6(g)": 0.15}, "left_after_its_purge": {"F*": 18}, "change_in_solids": {"Mo(s)": 1.4}}, {"dose": "SiCl4", "gases_given_off_less_taken_up": {"SiCl4(g)": -2.0, "SiF4(g)": 2.0, "MoCl4(g)": 0.041, "SiClF3(g)": 0.021}, "left_after_its_purge": {"F*": 9.9, "Cl*": 5.1, "MoCl3*": 0.78, "MoCl2*": 0.16}, "change_in_solids": {"Mo(s)": -0.99}}, {"dose": "H2", "gases_given_off_less_taken_up": {"HCl(g)": 7.8, "H2(g)": -7.1, "HF(g)": 6.4}, "left_after_its_purge": {"F*": 3.5}, "change_in_solids": {"Mo(s)": 0.95}}]}, "simulated_window_up_to_400_°C": {"rev-vdW-DF2": "none", "r²SCAN+rVV10": "none", "optB88-vdW": "none", "RPBE": "none", "agreement": "No functional has one.", "rev-vdW-DF2, if every adsorbate crowds every other": "none", "rev-vdW-DF2, if a metal atom can join or leave the film with one halogen, as at a kink": "none", "self-limited growth, without the window's other conditions": {"rev-vdW-DF2": "325 to 400 °C", "r²SCAN+rVV10": "125 to 225 °C", "optB88-vdW": "125 to 175 and 325 to 400 °C", "RPBE": "none"}}}